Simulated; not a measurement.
{"formula": "Mg3Pd4Ga", "space_group": "I4/mmm", "property": "Bader charges", "method": {"name": "r²SCAN, with Bader's analysis of the density", "program": "our DFT code", "known_error": "In our tests on over 100 crystals, our DFT code's and VASP's mean charges of an element differed by 0.01 e in the median, and by about 0.3 e at most, in perchlorates, where our DFT code's match a calculation with all the electrons."}, "notes": ["A Bader charge is not an oxidation state: in a salt it's usually smaller, and in an alloy it also counts how the atoms share the space.", "Our own script averages the atoms' charges, and gives any maximum of the density on a bond between two like atoms of a non-metal or metalloid to those atoms.", "Electrons between the atoms, as in an electride, count as an atom's unless the density has a maximum there."], "structure": {"cell": {"a": 4.32, "c": 13.125}, "sites": [["Mg", "2a", 0, 0, 0], ["Mg", "4e", 0, 0, 0.2501], ["Pd", "8g", 0, 0.5, 0.1198], ["Ga", "2b", 0, 0, 0.5]], "relaxed_in": "r²SCAN", "starting_structure": "a calculated one from the Alexandria database"}, "values": {"mean_charges_e": {"Mg": 1.59, "Pd": -1.29, "Ga": 0.37}, "mean_basin_volumes_Å3": {"Mg": 5.4, "Pd": 23.1, "Ga": 13.6}}, "ground_state": {"method": "r²SCAN", "program": "our DFT code", "energy_above_hull_meV_per_atom": 1, "magnetic_order": "none"}, "run_times": {"this_property": ["Our DFT code, r²SCAN single point with Bader charges (8 atoms, 800 k-points): 20 s on 4 vCPUs (AMD EPYC)."]}}